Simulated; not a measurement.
{"formula": "Cu4AgAu", "space_group": "F-43m", "property": "electric field gradients and quadrupole couplings", "method": {"name": "r²SCAN", "program": "dft", "known_error": "In our tests on 74 crystals, 83 quadrupole couplings of various elements lay typically 10% from the measured ones, and within 25% four times in five, though small ones can be far off."}, "notes": ["The gradients are for atoms at rest. Vzz is the tensor's principal value of largest size. A coupling is the size of eQVzz/h, for the isotope's tabulated quadrupole moment Q (Stone, IAEA, INDC(NDS)-0833, 2021).", "Spin–orbit coupling is left out, which can move the gradients at and beside Au. In our tests it moved some heavy elements' by next to nothing, and Bi's in Bi₂Se₃ by over half."], "values": {"sites": {"Cu": {"Vzz_1e21_V_per_m2": -3.33, "asymmetry": 0.0, "Vzz_axis": "along ⟨111⟩", "isotope": "63Cu", "quadrupole_coupling_size_MHz": 17.7, "highest_NQR_line_MHz": 8.84}, "Ag": {"Vzz_1e21_V_per_m2": 0.0}, "Au": {"Vzz_1e21_V_per_m2": 0.0}}}, "structure": {"cell": {"a": 6.867}, "sites": [["Cu", "16e", 0.625, 0.625, 0.625], ["Ag", "4a", 0, 0, 0], ["Au", "4c", 0.25, 0.25, 0.25]], "relaxed_in": "r²SCAN", "starting_structure": "a calculated one from the Alexandria database"}, "ground_state": {"method": "r²SCAN", "program": "dft", "energy_above_hull_meV_per_atom": 64, "magnetic_order": "none"}, "notes_on_the_results": {"notes": ["Among the atoms of Cu, Vzz lies along 4 different directions.", "By Löwdin's projections, Cu's d orbitals hold 9.82 electrons, and dxy + dx²−y² − (dxz + dyz)/2 − dz² is +0.04, with z along the axis of Vzz. These counts move charge from anions to cations, so they compare only between sites with like neighbours, and to about 0.03 electron. A positive imbalance makes Vzz more positive, but uneven p orbitals, which aren't counted, often outweigh it."]}, "run_times": {"this_property": ["r²SCAN single point with electric field gradients, 2 runs (6 atoms): 18 s (13×13×13 k-mesh) and 19 s (17×17×17 k-mesh) on 4 vCPUs (AMD EPYC).", "r²SCAN single point (6 atoms, 10×10×10 k-mesh): 14 s on 4 vCPUs (AMD EPYC).", "Together these used 3.4 vCPU-minutes."]}}